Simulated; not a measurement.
{"formula": "PrVO4", "space_group": "P2_1/c", "property": "electric field gradients and quadrupole couplings", "method": {"name": "r²SCAN", "program": "our DFT code", "known_error": "In our tests on 74 crystals, 83 quadrupole couplings of various elements lay typically 10% from the measured ones, and within 25% four times in five, though small ones can be far off."}, "notes": ["The gradients are for atoms at rest. Vzz is the tensor's principal value of largest size. A coupling is the size of eQVzz/h, for the isotope's tabulated quadrupole moment Q (Stone, IAEA, INDC(NDS)-0833, 2021). A site's number counts its element's sites in the structure's order.", "Any hyperfine field from the 4f moments of Pr is left out.", "The remaining notes are on the crystal's structure and ground state.", "A real form can lie above another if it is made at high pressure or temperature. DFT can also misrank two forms, as r²SCAN puts rutile above anatase, and hcp Co above bcc.", "Pr is calculated as trivalent, with its 4f electrons held in the core, so their moment and levels are left out. Its PAW file is pslibrary's, regenerated with an added f projector that was set by agreement with VASP.", "Pr's filled 4f level can really lie above the anions' bands, and narrow the gap greatly.", "The gap in r²SCAN is usually too narrow, unless a real 4f level lies inside it."], "caution": "Some of these results are doubtful; see the notes after them.", "values": {"sites": {"Pr": {"Vzz_1e21_V_per_m2": null}, "V": {"Vzz_1e21_V_per_m2": -4.25, "asymmetry": 0.74, "Vzz_axis": "at 64° to its shortest bond (to O)", "isotope": "51V", "quadrupole_coupling_size_MHz": 5.35, "highest_NQR_line_MHz": 1.08}, "O1": {"Vzz_1e21_V_per_m2": 1.02, "asymmetry": 0.43, "isotope": "17O", "quadrupole_coupling_size_MHz": 0.631, "highest_NQR_line_MHz": 0.183}, "O2": {"Vzz_1e21_V_per_m2": -1.78, "asymmetry": 0.99, "isotope": "17O", "quadrupole_coupling_size_MHz": 1.1, "highest_NQR_line_MHz": 0.292}, "O3": {"Vzz_1e21_V_per_m2": -1.12, "asymmetry": 0.98, "isotope": "17O", "quadrupole_coupling_size_MHz": 0.693, "highest_NQR_line_MHz": 0.184}, "O4": {"Vzz_1e21_V_per_m2": -1.69, "asymmetry": 0.99, "isotope": "17O", "quadrupole_coupling_size_MHz": 1.05, "highest_NQR_line_MHz": 0.277}}}, "structure": {"cell": {"a": 6.678, "b": 7.239, "c": 8.34, "beta": 125.81}, "sites": [["Pr", "4e", 0.1771, 0.1544, 0.2774], ["V", "4e", 0.3148, 0.6636, 0.1996], ["O", "4e", 0.1141, 0.6546, 0.6129], ["O", "4e", 0.1777, 0.0034, 0.7525], ["O", "4e", 0.3471, 0.6039, 0.0194], ["O", "4e", 0.3878, 0.2185, 0.115]], "relaxed_in": "r²SCAN", "starting_structure": "a calculated one from the Materials Project"}, "ground_state": {"method": "r²SCAN", "program": "our DFT code", "energy_above_hull_meV_per_atom": 22, "magnetic_order_without_4f_moments": "none"}, "notes_on_the_results": {"notes": ["In 10²¹ V/m², Vzz comes out as +12.9 (asymmetry 0.37) at Pr. That isn't given as a value, since the 4f electrons are frozen as a round shell, which leaves out their own gradient.", "By Löwdin's projections, V's d orbitals hold 3.29 electrons, and dxy + dx²−y² − (dxz + dyz)/2 − dz² is −0.03, with z along the axis of Vzz. These counts move charge from anions to cations, so they compare only between sites with like neighbours, and to about 0.03 electron. A positive imbalance makes Vzz more positive, but uneven p orbitals, which aren't counted, often outweigh it.", "Where the asymmetry is near 1, Vzz's sign and axis say little.", "The remaining notes are on the crystal's structure and ground state.", "The crystal lies 22 meV per atom above another structure of this formula, one from the Materials Project in space group I4_1/amd."]}, "run_times": {"this_property": ["Our DFT code, r²SCAN single point with electric field gradients (24 atoms, 126 k-points): 14 s on 16 vCPUs (AMD EPYC).", "Our DFT code, r²SCAN single point (24 atoms, 126 k-points): 15 s on 16 vCPUs (AMD EPYC).", "Together these used 7.7 vCPU-minutes."]}}